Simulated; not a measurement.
{"formula": "ZnAl2B28", "space_group": "P1", "property": "band gap under pressure", "method": {"name": "r²SCAN, from cells of slightly less and more volume with the shape and atoms relaxed, at 0 K", "program": "dft", "known_error": "In our tests of r²SCAN on nine mostly stiff crystals without moments, the gap's dE/d ln V was on average 1.0 eV from the measured one and its dE/dP 7 meV per GPa, though a soft crystal's error per GPa can be many times that."}, "caution": "Some of these results are doubtful; see the notes after them.", "values": {"gap_slope_with_pressure_meV_per_GPa": null, "gap_slope_with_log_volume_eV": null, "least_direct_gap_slope_with_log_volume_eV": null, "hydrostatic_bulk_modulus_GPa": null}, "structure": {"cell": {"a": 7.149, "b": 7.157, "c": 10.94, "alpha": 102.21, "beta": 101.45, "gamma": 111.52}, "sites": [["Zn", "1a", -0.0017, -0.0049, -0.0004], ["Zn", "1a", 0.221, 0.5614, 0.3164], ["Al", "1a", 0.5534, 0.2108, 0.6353], ["Al", "1a", 0.5727, 0.4926, 0.9044], ["Al", "1a", 0.6101, 0.792, 0.1664], ["Al", "1a", 0.9356, 0.5506, 0.5933], ["B", "1a", 0.1855, 0.2798, 0.4456], ["B", "1a", 0.1862, 0.1252, 0.289], ["B", "1a", 0.1877, 0.7792, 0.9471], ["B", "1a", 0.1876, 0.6219, 0.7904], ["B", "1a", 0.2078, 0.1363, 0.5639], ["B", "1a", 0.2097, 0.383, 0.8153], ["B", "1a", 0.2108, 0.6326, 0.0647], ["B", "1a", 0.2161, 0.8916, 0.3153], ["B", "1a", 0.2249, 0.394, 0.9831], ["B", "1a", 0.2311, 0.9004, 0.4836], ["B", "1a", 0.3475, 0.14, 0.4394], ["B", "1a", 0.3441, 0.6355, 0.9437], ["B", "1a", 0.3553, 0.2991, 0.7248], ["B", "1a", 0.3578, 0.0451, 0.0406], ["B", "1a", 0.356, 0.6994, 0.6933], ["B", "1a", 0.3554, 0.7989, 0.2247], ["B", "1a", 0.3586, 0.2029, 0.1978], ["B", "1a", 0.3588, 0.5456, 0.5398], ["B", "1a", 0.393, 0.3113, 0.0667], ["B", "1a", 0.3991, 0.8162, 0.5673], ["B", "1a", 0.495, 0.0405, 0.1959], ["B", "1a", 0.499, 0.5384, 0.6934], ["B", "1a", 0.549, 0.2133, 0.9846], ["B", "1a", 0.5559, 0.6982, 0.3258], ["B", "1a", 0.552, 0.4642, 0.2344], ["B", "1a", 0.5529, 0.9631, 0.7365], ["B", "1a", 0.5551, 0.1981, 0.8238], ["B", "1a", 0.5577, 0.7201, 0.4864], ["B", "1a", 0.6171, 0.5483, 0.5658], ["B", "1a", 0.6192, 0.0471, 0.0656], ["B", "1a", 0.6185, 0.7934, 0.8147], ["B", "1a", 0.6225, 0.2942, 0.3152], ["B", "1a", 0.6236, 0.3122, 0.4754], ["B", "1a", 0.6195, 0.8115, 0.9761], ["B", "1a", 0.6756, 0.4692, 0.1083], ["B", "1a", 0.6812, 0.9744, 0.6068], ["B", "1a", 0.7767, 0.1959, 0.2339], ["B", "1a", 0.7803, 0.7021, 0.7341], ["B", "1a", 0.8166, 0.2142, 0.5729], ["B", "1a", 0.8137, 0.3061, 0.1024], ["B", "1a", 0.8159, 0.4635, 0.2597], ["B", "1a", 0.8145, 0.967, 0.7623], ["B", "1a", 0.8162, 0.8123, 0.6056], ["B", "1a", 0.82, 0.715, 0.0749], ["B", "1a", 0.8269, 0.3747, 0.8569], ["B", "1a", 0.8264, 0.874, 0.362], ["B", "1a", 0.9442, 0.1133, 0.3181], ["B", "1a", 0.9497, 0.6162, 0.8177], ["B", "1a", 0.9583, 0.1241, 0.4848], ["B", "1a", 0.9628, 0.6223, 0.9848], ["B", "1a", 0.962, 0.3723, 0.7379], ["B", "1a", 0.9657, 0.8775, 0.239], ["B", "1a", 0.9837, 0.3853, 0.0102], ["B", "1a", 0.9854, 0.2295, 0.8558], ["B", "1a", 0.9883, 0.7316, 0.3535], ["B", "1a", 0.9905, 0.8848, 0.5109]], "relaxed_in": "r²SCAN", "starting_structure": "a guess, made by putting other elements into another crystal's structure, and relaxing or resizing it with learned potentials"}, "ground_state": {"method": "r²SCAN", "program": "dft", "energy_above_hull_meV_per_atom": 0, "band_gap_eV": 0.83, "magnetic_order": "none"}, "notes_on_the_results": {"notes": ["Under pressure the structure rearranges, with atoms moving by up to 0.50 Å, so the numbers that follow may be far off, and don't count as results. With 2% less and more volume (steps of 0.02 in ln V), and the shape and atoms relaxed, the pressure changes by +3.90 and −3.16 GPa, which is a bulk modulus of 177 GPa. Each 1% of volume changes a by 0.35%, b by 0.37% and c by 0.30%, and the angles too. The r²SCAN gap changes by −18 meV when squeezed and by +61 meV when stretched. Those make no single slope. The squeezed side alone gives a dE/d ln V of 0.91 eV and the stretched side 3.07, and neither counts as a result. The least direct gap is given no slope, since the cell folds the bands of a smaller one.", "Its elastic constants didn't settle whether the structure is mechanically stable, and these results are for it with its symmetry kept.", "The remaining notes are on the crystal's structure and ground state.", "At its size, the gap in r²SCAN is typically 20 to 40% too narrow, by our tests, and can be under half the real one."]}, "run_times": {"this_property": ["r²SCAN relaxation in a fixed cell, 11 runs (62 atoms, 100 k-points): from 97 s (4 steps) to 3.2 min (11 steps) on 16 vCPUs (AMD EPYC), summing to 25 min.", "r²SCAN single point with band energies, 3 runs (62 atoms, 60 k-points, bands at 56 k-points): 36 to 44 s each on 16 vCPUs (AMD EPYC), summing to 1.9 min.", "Together these used 7.3 vCPU-hours."]}}